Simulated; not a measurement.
{"formula": "SrHf(PO4)2", "space_group": "C2/m", "property": "Raman spectrum", "method": {"name": "harmonic modes at Γ, from force constants, Born charges and Raman tensors by perturbation theory in r²SCAN, with Placzek's formula for a powder's areas at 532 nm and 300 K, off resonance", "program": "The DFT code, with our own scripts for the modes, their symmetries and their areas", "known_error": "In our tests on 40 insulators, half of 110 measured Raman lines were met within 1.4%, and nine in ten within 7%; none of those crystals had an imaginary mode at Γ."}, "notes": ["Strongest means of largest area. Widths aren't calculated, and a narrow line may stand taller.", "Only a few kinds of bond are examined in naming a mode's motion, so it may also stretch others.", "Wavevectors q are in the reciprocal axes of the conventional cell.", "The values leave out spin–orbit coupling.", "The remaining notes are on the crystal's structure and ground state.", "The gap in r²SCAN is typically 20 to 30% too narrow, by our tests."], "caution": "Some of these results are doubtful; see the notes after them.", "structure": {"cell": {"a": 8.315, "b": 5.318, "c": 7.528, "beta": 92.39}, "sites": [["Sr", "2a", 0, 0, 0], ["Hf", "2c", 0, 0, 0.5], ["P", "4i", 0.3636, 0, 0.7277], ["O", "4i", 0.2358, 0, 0.575], ["O", "4i", 0.2985, 0, 0.9111], ["O", "8j", 0.0304, 0.2625, 0.2977]], "relaxed_in": "r²SCAN", "starting_structure": "a calculated one, made by putting other elements into a structure from the Materials Project or the Crystallography Open Database and relaxing it with the learned potential PET-OMat"}, "values": {"lines_allowed_by_symmetry": 15, "strongest_line_cm-1": null, "strongest_line_percent_of_area": null, "strongest_line_efficiency_1e-9_per_cm_per_sr": null, "total_efficiency_1e-9_per_cm_per_sr": null, "lines": [{"frequency_cm-1": 125, "symmetry": "Bg", "area_percent_of_strongest": null, "kinetic_energy_and_motion": "O 100%; turns PO₄ groups"}, {"frequency_cm-1": 141, "symmetry": "Ag", "area_percent_of_strongest": null, "kinetic_energy_and_motion": "O 79%, P 21%"}, {"frequency_cm-1": 194, "symmetry": "Bg", "area_percent_of_strongest": null, "kinetic_energy_and_motion": "O 77%, P 23%; shifts PO₄ groups"}, {"frequency_cm-1": 214, "symmetry": "Ag", "area_percent_of_strongest": null, "kinetic_energy_and_motion": "O 72%, P 28%; shifts PO₄ groups"}, {"frequency_cm-1": 267, "symmetry": "Bg", "area_percent_of_strongest": null, "kinetic_energy_and_motion": "O 97%; turns PO₄ groups"}, {"frequency_cm-1": 357, "symmetry": "Ag", "area_percent_of_strongest": null, "kinetic_energy_and_motion": "O 80%, P 20%"}, {"frequency_cm-1": 420, "symmetry": "Ag", "area_percent_of_strongest": null, "kinetic_energy_and_motion": "O 100%; bends PO₄ groups"}, {"frequency_cm-1": 469, "symmetry": "Bg", "area_percent_of_strongest": null, "kinetic_energy_and_motion": "O 100%; bends PO₄ groups"}, {"frequency_cm-1": 544, "symmetry": "Ag", "area_percent_of_strongest": null, "kinetic_energy_and_motion": "O 70%, P 30%; bends PO₄ groups"}, {"frequency_cm-1": 575, "symmetry": "Bg", "area_percent_of_strongest": null, "kinetic_energy_and_motion": "O 63%, P 37%; bends PO₄ groups"}, {"frequency_cm-1": 655, "symmetry": "Ag", "area_percent_of_strongest": null, "kinetic_energy_and_motion": "O 77%, P 23%; bends PO₄ groups"}, {"frequency_cm-1": 963, "symmetry": "Bg", "area_percent_of_strongest": null, "kinetic_energy_and_motion": "O 64%, P 36%; stretches P–O antisymmetrically"}, {"frequency_cm-1": 989, "symmetry": "Ag", "area_percent_of_strongest": null, "kinetic_energy_and_motion": "O 76%, P 24%; stretches P–O"}, {"frequency_cm-1": 1052, "symmetry": "Ag", "area_percent_of_strongest": null, "kinetic_energy_and_motion": "O 89%; stretches P–O"}, {"frequency_cm-1": 1209, "symmetry": "Ag", "area_percent_of_strongest": null, "kinetic_energy_and_motion": "O 57%, P 43%; stretches P–O antisymmetrically"}], "optical_modes_by_where_symmetry_allows_them": {"Raman": "9Ag + 6Bg", "infrared": "7Au + 11Bu"}, "mean_electronic_permittivity": 2.83}, "ground_state": {"method": "r²SCAN", "program": "dft", "energy_above_hull_meV_per_atom": 9, "magnetic_order": "none"}, "notes_on_the_results": {"notes": ["By the unsettled areas, the line of largest area, at 141 cm⁻¹ and of symmetry Ag, has an efficiency of 32.9 × 10⁻⁹ per cm and steradian, and 16% of the area of all the lines. Together, they have 208 × 10⁻⁹ per cm and steradian.", "The line at 1052 cm⁻¹ is 94% as strong as the strongest, so a small error could make them change places.", "No strongest line or area counts as a value, since the structure is unstable as calculated.", "In the vibration at 141 cm⁻¹, with the largest move of an atom taken as 0.1 Å, the first-order changes of length include −0.01 to +0.04 Å for Sr–O (2.60 to 2.64 Å long, and changing most at 2.60).", "For the three strongest lines by the unsettled areas, the sites with at least 15% of the kinetic energy are: O2 (42%), O1 (36%) and P (21%) in the Ag line at 141 cm⁻¹; O1 (56%) and O2 (24%) in the Ag line at 1052 cm⁻¹; O3 (55%), P (20%) and O2 (19%) in the Ag line at 357 cm⁻¹. An element's sites are numbered in the structure's order.", "An imaginary frequency means that in r²SCAN the crystal would distort along that vibration. Moving the atoms along the vibration at 32i cm⁻¹ would lower the space group to C2.", "An imaginary mode, Au at 32i cm⁻¹, isn't Raman-active, and so isn't among the lines.", "Its harmonic spectrum, by frozen waves, has a mode of 56i cm⁻¹ at q = (1, 0, 1/2), so the crystal may distort at 0 K, and all of this is for the undistorted structure."]}, "run_times": {"this_property": ["r²SCAN DFPT Γ-point phonons, permittivity and Born charges with their ground state (12 atoms, 63 k-points, further k-points of its own for the field's response): 21 s on 16 vCPUs (AMD EPYC).", "r²SCAN DFPT Raman tensors and χ⁽²⁾ with their ground state (12 atoms, 32 k-points, 48-point k-mesh for the density and further k-points of its own for the field's response): 38 s on 16 vCPUs (Intel Xeon).", "Together these used 16 vCPU-minutes."]}}